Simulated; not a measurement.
{"formula": "V7Au", "space_group": "I4/mmm", "property": "electric field gradients and quadrupole couplings", "method": {"name": "r²SCAN", "program": "dft", "known_error": "These runs use the DFT code's usual PAW data, as the ground state did."}, "notes": ["The gradients are for atoms at rest. Vzz is the tensor's principal value of largest size. A coupling is the size of eQVzz/h, for the isotope's tabulated quadrupole moment Q (Stone, IAEA, INDC(NDS)-0833, 2021). A site's number counts its element's sites in the structure's order.", "Spin–orbit coupling is left out, which can move the gradients at and beside Au. In our tests it moved some heavy elements' by next to nothing, and Bi's in Bi₂Se₃ by over half.", "The gradients are those of the magnetic state, whose order, uneven filling of the orbitals or slight distortion can give a site a gradient or an asymmetry that the structure's symmetry forbids. Where it makes a site's atoms differ, the largest is given. An NQR line leaves out the hyperfine field of that order, which would split it."], "caution": "Some of these results are doubtful; see the notes after them.", "values": {"sites": {"V1": {"Vzz_1e21_V_per_m2": -6.51, "asymmetry": 0.0, "isotope": "51V", "quadrupole_coupling_size_MHz": 8.19, "highest_NQR_line_MHz": 1.75}, "V2": {"Vzz_1e21_V_per_m2": 3.82, "asymmetry": 0.0, "isotope": "51V", "quadrupole_coupling_size_MHz": 4.8, "highest_NQR_line_MHz": 1.03}, "V3": {"Vzz_1e21_V_per_m2": -0.4, "asymmetry": 0.42, "isotope": "51V", "quadrupole_coupling_size_MHz": 0.506, "highest_NQR_line_MHz": 0.106}, "Au": {"Vzz_1e21_V_per_m2": 2.63, "asymmetry": 0.0, "Vzz_axis": "along c", "isotope": "197Au", "quadrupole_coupling_size_MHz": 34.7, "highest_NQR_line_MHz": 17.4}}}, "structure": {"cell": {"a": 4.24, "c": 12.141}, "sites": [["V", "2a", 0, 0, 0], ["V", "4e", 0, 0, 0.2449], ["V", "8g", 0, 0.5, 0.1325], ["Au", "2b", 0, 0, 0.5]], "relaxed_in": "r²SCAN", "starting_structure": "a calculated one from the Alexandria database"}, "ground_state": {"method": "r²SCAN", "program": "dft", "energy_above_hull_meV_per_atom": 21, "magnetic_order": "antiferromagnetic", "kind_of_order_is_decided_in_this_method": false}, "notes_on_the_results": {"notes": ["By Löwdin's projections in the DFT code, Au's d orbitals hold 9.41 electrons, and dxy + dx²−y² − (dxz + dyz)/2 − dz² is −0.01, with z along the axis of Vzz. These counts move charge from anions to cations, so they compare only between sites with like neighbours, and to about 0.03 electron. A positive imbalance makes Vzz more positive, but uneven p orbitals, which aren't counted, often outweigh it.", "The gradient at Au is less sure than the known error says. Those of linear gold(I) were 11 to 38% too small, and those of square-planar gold(III) up to 1.9 mm/s off, most of all where the measured one is near zero.", "At V1, V2 and V3, a coarser mesh of k-points may change the gradient by up to a quarter, or by 0.04 × 10²¹ V/m² where it is small.", "The remaining notes are on the crystal's structure and ground state.", "Another structure of this formula, one built by analogy with a form of V₆AuGa, in space group Pm-3, lies 20 meV per atom below the crystal.", "The magnetic order is undecided, since the lowest states are too close to rank with confidence. DFT often gives a metal weak moments that the real one lacks, so this one's may not be real."]}, "run_times": {"this_property": ["r²SCAN single point with electric field gradients (8 atoms, 4,000 k-points, spin-polarised): 3.1 min on 16 vCPUs (Intel Xeon).", "r²SCAN single point with electric field gradients on a coarser k-mesh as a check (8 atoms, 1,728 k-points, spin-polarised): 3.7 min on 4 vCPUs (Intel Xeon).", "r²SCAN single point (8 atoms, 800 k-points, spin-polarised): 2.1 min on 4 vCPUs (AMD EPYC).", "Together these used 73 vCPU-minutes."]}}